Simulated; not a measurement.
{"formula": "Sr2CaPt4Sn3", "space_group": "P-4m2", "property": "Mössbauer parameters", "of": {"nucleus": "119Sn"}, "method": {"name": "r²SCAN", "program": "dft", "known_error": "In our tests its isomer shifts missed 27 measured ones by 0.12 mm/s on average, and its splittings were typically a quarter off, and too large for tin(II)."}, "notes": ["The parameters are for atoms at rest. Velocities are for the γ ray of 23.87 keV. The splitting has the sign of eQVzz, for the excited level's tabulated quadrupole moment Q of −132 mb (Stone, IAEA, INDC(NDS)-0833, 2021). A site's number counts its element's sites in the structure's order.", "The isomer shift is against CaSnO₃ or SnO₂, from the density at the nucleus by a straight line that is fitted to the measured shifts of 27 sites. How well it ranks similar crystals hasn't been tested.", "Spin–orbit coupling is left out, which can move the gradients at and beside Pt and Sn. In our tests it moved some heavy elements' by next to nothing, and Bi's in Bi₂Se₃ by over half."], "values": {"sites": {"Sn1": {"isomer_shift_mm_per_s": 1.71, "quadrupole_splitting_mm_per_s": -0.21, "Vzz_1e21_V_per_m2": 2.5, "asymmetry": 0, "Vzz_axis": "along c"}, "Sn2": {"isomer_shift_mm_per_s": 1.64, "quadrupole_splitting_mm_per_s": 0.28, "Vzz_1e21_V_per_m2": -3.37, "asymmetry": 0.01, "Vzz_axis": "along c (towards a neighbouring Pt)"}}, "mean_isomer_shift_mm_per_s": 1.66}, "structure": {"cell": {"a": 4.643, "c": 11.085}, "sites": [["Sr", "2g", 0, 0.5, 0.2687], ["Ca", "1a", 0, 0, 0], ["Pt", "1c", 0.5, 0.5, 0.5], ["Pt", "1d", 0, 0, 0.5], ["Pt", "2g", 0, 0.5, 0.8575], ["Sn", "1b", 0.5, 0.5, 0], ["Sn", "2g", 0, 0.5, 0.6205]], "relaxed_in": "r²SCAN", "starting_structure": "a calculated one from the Alexandria database"}, "ground_state": {"method": "r²SCAN", "program": "dft", "energy_above_hull_meV_per_atom": 57, "magnetic_order": "none"}, "notes_on_the_results": {"notes": ["By Löwdin's projections, Sn1's valence shell holds 1.39 s and 2.97 p electrons, of which the p orbital along the axis of Vzz holds 0.98 electrons, and the two across it 0.99 each on average; Sn2's valence shell holds 1.36 s and 2.83 p electrons, of which the p orbital along the axis of Vzz holds 0.94 electrons, and the two across it 0.95 each on average. These counts move charge from anions to cations, so they compare only between sites with like neighbours, and to about 0.03 electron. In our tests an imbalance of under 0.2 electron followed the gradient poorly. In a few test crystals an s electron was worth about +3.6 mm/s of shift, and a p electron −0.4."]}, "run_times": {"this_property": ["r²SCAN single point with electric field gradients (10 atoms, 1,620 k-points): 29 s on 16 vCPUs (AMD EPYC).", "r²SCAN single point with electric field gradients (10 atoms, 768 k-points): 80 s on 4 vCPUs (AMD EPYC).", "r²SCAN single point (10 atoms, 384 k-points): 46 s on 4 vCPUs (AMD EPYC).", "Together these used 16 vCPU-minutes."]}}